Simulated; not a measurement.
{"formula": "SrHfN2", "space_group": "R-3m", "property": "dielectric response", "method": {"name": "r²SCAN perturbation theory, at 0 K", "program": "dft", "known_error": "In our tests against measurements, in r²SCAN, electronic permittivities over 5, in transition metals' compounds, were typically 16% too high (12 crystals), and static ones over 40 were from 6 to 130% too high, the largest worst (8, mostly measured at room temperature)."}, "notes": ["In our tests on crystals that have gaps under 1.5 eV and no Pb or Bi, the electronic permittivity was up to 40% off.", "The indices and the reflectance, at normal incidence, hold well below the gap and above the vibrations, and the polarisability is by Clausius and Mossotti's relation. A single permittivity is a mean over directions, and the single index and the reflectance follow from the mean electronic permittivity. The principal indices are listed lowest first, and the birefringence is their spread.", "Tensors have x along a and y in the plane of a and b, and a Born tensor is that of the atom at its site's listed position, with a row for each direction of the field.", "The listed frequencies are harmonic, at Γ and transverse, with each degenerate set given once. Stability away from Γ wasn't calculated.", "The values leave out spin–orbit coupling.", "The remaining notes are on the crystal's structure and ground state.", "A real form can lie above another if it is made at high pressure or temperature. DFT can also misrank two forms, as r²SCAN puts rutile above anatase, and hcp Co above bcc."], "caution": "Some of these results are doubtful; see the notes after them.", "values": {"static_permittivity": 108, "electronic_permittivity": 8.57, "ionic_permittivity": 99.6, "refractive_index": 2.93, "principal_refractive_indices": [2.825, 2.978, 2.978], "birefringence": 0.152, "reflectance_below_the_gap": 0.241, "electronic_polarisability_Å3_per_formula_unit": 9.76, "static_permittivity_tensor": [[143, 0, 0], [0, 143, 0], [0, 0, 39.2]], "electronic_permittivity_tensor": [[8.87, 0, 0], [0, 8.87, 0], [0, 0, 7.98]], "born_charges_e": [{"site": "Sr", "mean": 3.0, "tensor": [[2.47, 0, 0], [0, 2.47, 0], [0, 0, 4.06]]}, {"site": "Hf", "mean": 5.31, "tensor": [[6.28, 0, 0], [0, 6.28, 0], [0, 0, 3.36]]}, {"site": "N", "mean": -4.15, "tensor": [[-4.37, 0, 0], [0, -4.37, 0], [0, 0, -3.71]]}], "infrared_active_frequencies_cm-1": [85, 178, 200, 336], "permittivity_that_each_adds": [44.6, 44.6, 7.37, 3.05], "other_optical_frequencies_cm-1": [437, 615], "highest_polar_longitudinal_frequency_cm-1": 569}, "structure": {"cell": {"a": 3.341, "c": 17.712}, "sites": [["Sr", "3a", 0, 0, 0], ["Hf", "3b", 0, 0, 0.5], ["N", "6c", 0, 0, 0.2328]], "relaxed_in": "r²SCAN", "starting_structure": "a calculated one from the Materials Project"}, "ground_state": {"method": "r²SCAN", "program": "dft", "energy_above_hull_meV_per_atom": 17, "magnetic_order": "none"}, "notes_on_the_results": {"notes": ["The k-mesh may be coarse for the vibrations. It wasn't refined further, since a small error in their forces would change the static permittivity by under 4%.", "The least direct gap is only 1.23 eV in r²SCAN, whose gaps are usually too narrow, so the electronic permittivity and the figures that follow from it may be too large. In our tests r²SCAN's ε∞ was 7% above measurement in GaAs, but 29% in Cu₂O, whose band edge has d states.", "Of the 99.6 that the ions add to the mean permittivity, 44.6 comes from the vibration at 178 cm⁻¹ (kinetic energy 76% N and 24% Sr) and 44.6 from that at 85 cm⁻¹ (46% Sr, 39% Hf and 15% N). The polar vibrations' mean frequency, weighted by what each adds and taken over inverse squares, is 113 cm⁻¹.", "The lowest optical vibration's kinetic energy is 46% Sr, 39% Hf and 15% N, and the highest one's 100% N.", "The structure's symmetry forbids piezoelectricity.", "The remaining notes are on the crystal's structure and ground state.", "The crystal lies 17 meV per atom above another structure of this formula, one from the Materials Project in space group P4/nmm.", "At its size, the gap in r²SCAN is typically 20 to 40% too narrow, by our tests, and can be under half the real one."]}, "run_times": {"this_property": ["r²SCAN DFPT Γ-point phonons, permittivity and Born charges with their ground state (4 atoms, 400 k-points, 1,350-point k-mesh for the density and further k-points of its own for the field's response): 3.5 min on 4 vCPUs (AMD EPYC)."]}}